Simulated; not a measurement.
{"formula": "MgRh2Sn", "space_group": "Fm-3m", "property": "orbital make-up of the electronic states", "method": {"name": "r²SCAN, with Löwdin's projections of the states", "program": "our DFT code", "known_error": "In our tests on 61 crystals, our DFT code and VASP agreed within 0.05 eV on a centre and 1 point on a share nine times in ten, but another choice of orbitals often changes a share by 10 to 60% of itself, and typically moves a centre by 0.1 eV, or by 0.3 for an early metal's d and 0.7 for a metal's p."}, "notes": ["Our DFT code projects the states on free atoms' orbitals, made orthogonal by Löwdin's method, and our own script averages over energy, so counts and shares are approximate.", "A shell's centre is the mean energy of the middle 80% of its filled states, over all its element's atoms, and its marks are the means around their 10% and 90% points. Its count includes its share of the bonds, so a formally empty shell has one too.", "Energies are from the Fermi level, and states are counted down to −12 eV, or −17 for Sn 5s and Sn 5p. A shell may have gaps between its marks, so its centre is a mean and needn't be a level. Weight in a distant band can pull a mark far out, and the centre too.", "Densities of states are of both spins, and are converged to about 5%, except beside narrow peaks and in dips. Those at the Fermi level are averaged over about 0.1 eV, so beside a steep edge they take in its tail.", "The rest of the states lies in shells that aren't named, such as most elements' outer s, or in no orbital, as between the atoms. Most metals' empty p shells aren't projected on, so their neighbours' counts and shares take in part of that weight.", "These states are calculated without spin–orbit coupling, which would split Sn 5p."], "structure": {"cell": {"a": 6.284}, "sites": [["Mg", "4a", 0, 0, 0], ["Rh", "8c", 0.25, 0.25, 0.25], ["Sn", "4b", 0.5, 0.5, 0.5]], "relaxed_in": "r²SCAN", "starting_structure": "a calculated one from the Open Quantum Materials Database"}, "values": {"filled_shells": {"Rh 4d": {"electrons_per_atom": 8.7, "centre_eV": -2.92, "lower_mark_eV": -4.9, "upper_mark_eV": -1.6}, "Sn 5s": {"electrons_per_atom": 1.3, "centre_eV": -9.01, "lower_mark_eV": -10.1, "upper_mark_eV": -4.8}, "Sn 5p": {"electrons_per_atom": 2.9, "centre_eV": -4.51, "lower_mark_eV": -6.3, "upper_mark_eV": -1.7}}, "states_at_the_fermi_level_per_eV_per_atom": 0.4, "mean_states_per_eV_per_atom_in_ranges_from_the_fermi_level": {"−1.5 to 0 eV": 0.26, "−0.3 to 0 eV": 0.22, "0 to 0.3 eV": 0.73, "0 to 1.5 eV": 0.46}, "shares_at_the_fermi_level_percent": {"Rh 4d": 68, "Sn 5p": 20, "Sn 5s": 1, "the rest": 11}, "states_at_the_fermi_level_per_eV_per_atom_of_its_element": {"Rh 4d": 0.55, "Sn 5s": 0.018, "Sn 5p": 0.33}}, "ground_state": {"method": "r²SCAN", "program": "our DFT code", "energy_above_hull_meV_per_atom": 0, "magnetic_order": "none"}, "notes_on_the_results": {"notes": ["Within 1.5 eV of the Fermi level the density of states, per eV and atom and averaged over about 0.1 eV, is highest (0.79) at +0.15 eV. It stays above half of that from −0.03 to +0.78 eV. Within 1.5 eV of the Fermi level it is lowest (0.16) at −0.45 eV."]}, "run_times": {"this_property": ["Our DFT code, r²SCAN single point with density of states (4 atoms, 10×10×10 k-mesh, 18×18×18 k-mesh for the density of states): 11 s on 4 vCPUs (AMD EPYC)."]}}